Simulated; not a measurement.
{"formula": "AgTiO(AsO4)", "space_group": "C2/c", "property": "elastic stiffness", "method": {"name": "r²SCAN, from the stresses under strains of about 1% with the atoms relaxed, at 0 K", "program": "dft", "known_error": "In our tests of r²SCAN on semiconductors and insulators without moments, the bulk modulus was typically 6% from the measured one (167 crystals), and the shear modulus 4%, mostly too high (57)."}, "notes": ["The constants are the independent ones, in Voigt's notation, with x along a and y in the plane of a and b.", "The first three moduli are a polycrystal's, as Hill's means of Reuss's and Voigt's bounds, and they give the sound speeds and the Debye temperature. The hydrostatic bulk modulus is a single crystal's, in the limit of zero pressure. The minimum conductivity is Cahill's estimate of what vibrations alone would carry in the same solid fully disordered, at high temperature, and isn't the crystal's.", "An elastically stable crystal can still have unstable vibrations.", "The remaining notes are on the crystal's structure and ground state.", "r²SCAN puts Cu's and Ag's filled d levels too high, so such a compound's gap is typically 0.8 to 1.5 eV too narrow, and can close."], "caution": "Some of these results are doubtful; see the notes after them.", "structure": {"cell": {"a": 6.789, "b": 8.902, "c": 7.179, "beta": 114.47}, "sites": [["Ag", "4e", 0, 0.3252, 0.25], ["Ti", "4a", 0, 0, 0], ["As", "4e", 0, 0.6833, 0.25], ["O", "4e", 0, 0.0583, 0.25], ["O", "8f", 0.0988, 0.2092, 0.6133], ["O", "8f", 0.1924, 0.431, 0.914]], "relaxed_in": "r²SCAN", "starting_structure": "a calculated one from the Alexandria database"}, "values": {"bulk_modulus_GPa": 109, "shear_modulus_GPa": 44.0, "young_modulus_GPa": 116, "poisson_ratio": 0.32, "elastically_stable": true, "elastic_constants_GPa": {"C11": 126, "C12": 85.9, "C13": 60.1, "C22": 226, "C23": 89.9, "C33": 217, "C44": 24.1, "C55": 82.9, "C66": 35.5, "C15": 24.0, "C25": 12.0, "C35": -24.4, "C46": 8.7}, "density_g_per_cm3": 5.23, "hydrostatic_bulk_modulus_GPa": 103, "bulk_modulus_bounds_GPa": [103, 116], "shear_modulus_bounds_GPa": [37.4, 50.7], "universal_anisotropy_index": 1.9, "bulk_over_shear_modulus": 2.48, "young_moduli_along_x_y_z_GPa": [82.8, 155, 158], "linear_compressibilities_along_x_y_z_per_TPa": [6.29, 1.23, 2.21], "longitudinal_sound_speed_km_per_s": 5.67, "transverse_sound_speed_km_per_s": 2.9, "mean_sound_speed_km_per_s": 3.25, "debye_temperature_K": 419, "minimum_lattice_thermal_conductivity_W_per_m_K": 1.2}, "ground_state": {"method": "r²SCAN", "program": "dft", "energy_above_hull_meV_per_atom": 4, "magnetic_order": "none"}, "notes_on_the_results": {"notes": ["The crystal is so anisotropic that its polycrystal's shear modulus, and what follows from that, is only a rough guide."]}, "run_times": {"this_property": ["r²SCAN relaxation in a fixed cell for the elastic constants, 9 runs (16 atoms, 100 k-points): from 6 s (2 steps) to 28 s (7 steps) on 16 vCPUs (AMD EPYC), summing to 2.4 min."]}}